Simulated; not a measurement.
{"formula": "LaAmZr2O7", "space_group": "Imma", "property": "relaxed structure and formation energy", "method": {"name": "r²SCAN", "program": "dft", "known_error": "On compounds of Pa to Cm in our tests, with or without rVV10, it missed over 50 measured formation enthalpies by 0.07 to 0.08 eV per atom and 147 volumes by 2.2% on average."}, "notes": ["DFT took every step of the relaxation. No distortion of lower symmetry was looked for, except any that an order of spins or orbitals brings, so the crystal may be unstable against one.", "The values with spin–orbit coupling rest on a further run, with no atom moved and the spins started along c. All the others leave it out. With Pa to Cm we haven't tested the coupling's effect on the formation energy against measurement, and it can differ much between functionals and between programs.", "The hull is built from a list of measured and predicted phases of these elements, in the same method. Most of those were relaxed by a learned potential and then loosely by DFT, which in a few left the potential's cell as it was.", "In our tests the cohesive energies of 22 transition metals missed by 0.4 eV per atom on average, and a compound carries its elements' errors in proportion.", "In our tests the cohesive energies of Th to Cm missed by up to 1 eV per atom.", "The density takes Am's mass number as 243.", "A label such as Zr1 counts that element's sites, in the structure's order.", "Our list of phases has no other structure of this formula, so none was compared.", "Nearly all the compounds of Am from which the hull is built are copies of like elements' compounds, so a missing competing phase is likelier than usual.", "A partly filled 5f shell has several states in r²SCAN, and a calculation can end in one that is up to 0.1 eV per atom above the lowest, with another gap and another ranking of the magnetic orders. In our tests against measurement, r²SCAN bound trivalent americium too weakly, by about 0.8 eV for each Am atom, and tetravalent by 0.4. So it can make americium divalent where it really isn't.", "The moments on americium are the spins alone, without the orbital moment. In trivalent americium, the usual kind, the orbital moment cancels the spin, so americium may really have no moment.", "Americium has no stable isotope, so this crystal is radioactive.", "With spin–orbit coupling a gap in r²SCAN is usually too narrow, so it needn't be nearer the real one than the gap without.", "r²SCAN can choose the wrong magnetic order, or give one to a crystal that really has none."], "caution": "Some of these results are doubtful; see the notes after them.", "values": {"formation_energy_eV_per_atom": -3.671, "energy_above_hull_meV_per_atom": 2, "cohesive_energy_eV_per_atom": 7.08, "band_gap_eV": 0.72, "gap_is_direct": false, "least_direct_gap_eV": 0.75, "density_g_per_cm3": 7.26, "volume_Å3_per_atom": 14.07, "magnetic_order": "ferromagnetic", "kind_of_order_is_decided_in_this_method": false, "net_moment_μB_per_formula_unit": 6.0, "formation_energy_with_spin_orbit_eV_per_atom": -3.68, "band_gap_with_spin_orbit_eV": 0.56, "dimensions_of_bonding": 3, "is_polar": false, "nearest_neighbours_Å": {"Zr–O": 2.1, "Am–O": 2.29, "La–O": 2.36}, "neighbours": {"La": "8 O (2 at 2.36 and 6 at 2.61 Å)", "Am": "8 O (2 at 2.29 and 6 at 2.60 Å, the nearest two 180° apart)", "Zr1 and Zr2": "6 O at 2.10 Å [ZrO₆ octahedron, angles 82 to 98°]", "O1": "2 Am at 2.29 Å and 2 La at 2.36 Å", "O2": "2 Zr at 2.10 Å (129° apart) and 2 Am at 2.60 Å", "O3": "2 Zr at 2.10 Å (130° apart) and 2 La at 2.61 Å", "O4": "2 Zr at 2.10 Å (129° apart), 1 Am at 2.60 Å and 1 La at 2.61 Å"}, "shortest_distances_of_other_pairs_Å": {"La–Zr": 3.79, "Am–Am": 3.79, "Zr–Zr": 3.79, "La–Am": 3.8, "Am–Zr": 3.8, "La–La": 3.8}, "lowest_mixture_of_other_formulas": [{"formula": "Am2Zr2O7", "space_group": "Fd-3m", "share_of_atoms": 0.5, "formation_energy_eV_per_atom": -3.545, "structure_is_by_analogy": true}, {"formula": "La2Zr2O7", "space_group": "Fd-3m", "share_of_atoms": 0.5, "formation_energy_eV_per_atom": -3.801, "structure_is_from": "the Materials Project"}], "energy_above_that_mixture_meV_per_atom": 2}, "structure": {"cell": {"a": 7.59, "b": 7.594, "c": 10.741}, "sites": [["La", "4a", 0, 0, 0], ["Am", "4c", 0.25, 0.25, 0.25], ["Zr", "4b", 0, 0, 0.5], ["Zr", "4d", 0.25, 0.25, 0.75], ["O", "4e", 0, 0.25, 0.1307], ["O", "4e", 0, 0.25, 0.4158], ["O", "4e", 0, 0.25, 0.8328], ["O", "16j", 0.2081, 0.041, 0.6255]], "relaxed_in": "r²SCAN", "before_relaxation": {"source": "a guess, made by putting other elements into another crystal's structure, with its cell estimated from like compounds, by learned potentials and a fit to DFT's volumes", "space_group": "Imma", "cell": {"a": 7.59, "b": 7.591, "c": 10.736}, "sites": [["La", "4a", 0, 0, 0], ["Am", "4c", 0.25, 0.25, 0.25], ["Zr", "4b", 0, 0, 0.5], ["Zr", "4d", 0.25, 0.25, 0.75], ["O", "4e", 0, 0.25, 0.1307], ["O", "4e", 0, 0.25, 0.4167], ["O", "4e", 0, 0.25, 0.8338], ["O", "16j", 0.2078, 0.0396, 0.6263]]}}, "notes_on_the_results": {"notes": ["Through its 8 O, La shares edges with 2 La, 4 Am and 6 Zr. Through its 8 O, Am shares edges with 4 La, 2 Am and 6 Zr. Through its 6 O, Zr1 shares edges with 2 La and 4 Am, and corners with 6 Zr (Zr–O–Zr 129°). Through its 6 O, Zr2 shares edges with 4 La and 2 Am, and corners with 6 Zr (Zr–O–Zr 129 to 130°).", "The formation energy is relative to double hcp La, distorted double hcp Am (antiferromagnetic in r²SCAN, unlike the real metal), ω-Zr (lower in r²SCAN than its usual form) and O₂ molecules.", "The relaxed crystal is itself among the listed phases, one built by analogy with a form of LaNdZr₂O₇.", "The magnetic order is undecided, since the lowest states are too close to rank with confidence.", "The band gap is indirect, from Γ to the zone-boundary point k = (0.5, 0, 0.5). Both edges of the gap belong to the majority spin. The least direct gap within one spin lies at Γ. r²SCAN puts the filled 5f levels of americium too high and the empty ones too low, so the real gap may be much wider than r²SCAN's, as it was by 1.5 to 2 eV in our tests of three dioxides. Here k is in the reciprocal axes of the conventional cell.", "Spin–orbit coupling changes the gap by at most a third, and on average narrows the direct gaps by under a third of the least one, so the bands are taken not to be inverted by it."]}, "run_times": {"relaxation_and_ground_state": ["r²SCAN single point, 2 runs (22 atoms, spin-polarised): 25 s (3×3×3 k-mesh) and 43 s (4×4×4 k-mesh, light settings) on 4 vCPUs (AMD EPYC).", "r²SCAN single point, 11 runs (spin-polarised): from 16 s (44 atoms, 32 k-points, light settings) to 1.8 min (88 atoms, 16 k-points, light settings) on 16 vCPUs, summing to 8.2 min.", "r²SCAN relaxation (22 atoms, 72 k-points, spin-polarised, 6 steps): 65 s on 16 vCPUs (Intel Xeon).", "r²SCAN single point with band energies, 3 runs (22 atoms, spin-polarised): from 34 s (48 k-points, bands at 14 k-points) to 67 s (128 k-points, bands at 93 k-points) on 16 vCPUs (Intel Xeon), summing to 2.3 min.", "r²SCAN+SOC single point with band energies, 2 runs (22 atoms, 48 k-points): 3.5 min (bands at 14 k-points) and 9.7 min (with a search for the band edges over many further k-points) on 16 vCPUs (Intel Xeon).", "Together these used 6.7 vCPU-hours."]}}